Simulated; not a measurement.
{"formula": "Hf2Nb2Rh", "space_group": "I4/mmm", "property": "electric field gradients and quadrupole couplings", "method": {"name": "r²SCAN", "program": "dft", "known_error": "In our tests on 74 crystals, 83 quadrupole couplings of various elements lay typically 10% from the measured ones, and within 25% four times in five, though small ones can be far off."}, "notes": ["The gradients are for atoms at rest. Vzz is the tensor's principal value of largest size. A coupling is the size of eQVzz/h, for the isotope's tabulated quadrupole moment Q (Stone, IAEA, INDC(NDS)-0833, 2021).", "Spin–orbit coupling is left out, which can move the gradients at and beside Hf. In our tests it moved some heavy elements' by next to nothing, and Bi's in Bi₂Se₃ by over half."], "caution": "Some of these results are doubtful; see the notes after them.", "structure": {"cell": {"a": 3.312, "c": 16.665}, "sites": [["Hf", "4e", 0, 0, 0.4033], ["Nb", "4e", 0, 0, 0.2049], ["Rh", "2a", 0, 0, 0]], "relaxed_in": "r²SCAN", "starting_structure": "a calculated one from the Alexandria database"}, "values": {"sites": {"Hf": {"Vzz_1e21_V_per_m2": -1.88, "asymmetry": 0.0, "isotope": "177Hf", "quadrupole_coupling_size_MHz": 153, "highest_NQR_line_MHz": 32.9}, "Nb": {"Vzz_1e21_V_per_m2": 6.52, "asymmetry": 0.0, "Vzz_axis": "along c", "isotope": "93Nb", "quadrupole_coupling_size_MHz": 50.5, "highest_NQR_line_MHz": 8.41}, "Rh": {"Vzz_1e21_V_per_m2": -6.08, "asymmetry": 0.0}}}, "ground_state": {"method": "r²SCAN", "program": "dft", "energy_above_hull_meV_per_atom": 0, "magnetic_order": "none"}, "notes_on_the_results": {"notes": ["By Löwdin's projections, Nb's d orbitals hold 4.45 electrons, and dxy + dx²−y² − (dxz + dyz)/2 − dz² is +0.04, with z along the axis of Vzz. These counts move charge from anions to cations, so they compare only between sites with like neighbours, and to about 0.03 electron. A positive imbalance makes Vzz more positive, but uneven p orbitals, which aren't counted, often outweigh it.", "At Hf and Rh, a coarser mesh of k-points may change the gradient by up to a quarter, or by 0.04 × 10²¹ V/m² where it is small."]}, "run_times": {"this_property": ["r²SCAN single point with electric field gradients (5 atoms, 5,400 k-points): 16 s on 16 vCPUs (AMD EPYC).", "r²SCAN single point with electric field gradients (5 atoms, 2,048 k-points): 22 s on 4 vCPUs (AMD EPYC).", "r²SCAN single point (5 atoms, 1,125 k-points): 15 s on 4 vCPUs (AMD EPYC).", "Together these used 6.7 vCPU-minutes."]}}